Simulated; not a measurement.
{"formula": "ErAgGe", "space_group": "P-62m", "property": "band gap", "method": {"name": "HSE06, without phonons or spin–orbit coupling", "program": "our DFT code", "known_error": "In our tests HSE06 closed several narrow gaps, of up to 0.3 eV, and an optical one of 0.75 eV. A zero can also be false where the real crystal has a lower symmetry."}, "notes": ["The remaining notes are on the crystal's structure and ground state.", "Er is calculated as trivalent, with its 4f electrons held in the core, so their moment and levels are left out. Its PAW file is pslibrary's, regenerated with an added f projector that was set by agreement with VASP."], "caution": "The crystal's structure or ground state is in some doubt; see the notes after the results.", "structure": {"cell": {"a": 7.077, "c": 4.163}, "sites": [["Er", "3f", 0.4156, 0, 0], ["Ag", "3g", 0.7481, 0, 0.5], ["Ge", "1a", 0, 0, 0], ["Ge", "2d", "1/3", "2/3", 0.5]], "relaxed_in": "r²SCAN", "starting_structure": "a measured one from the Crystallography Open Database"}, "values": {"band_gap_eV": 0.0}, "measured": ["Measured: band gap 0 eV (metallic, no gap)."], "ground_state": {"method": "r²SCAN", "program": "our DFT code", "energy_above_hull_meV_per_atom": 0, "band_gap_eV": 0.0, "magnetic_order_without_4f_moments": "none"}, "notes_on_the_results": {"notes": ["The valence and conduction bands overlap, by at least 0.32 eV.", "The remaining notes are on the crystal's structure and ground state.", "Learned potentials relaxed some other structures of this formula and put them higher, and DFT didn't calculate them, so one may still be lower."]}, "run_times": {"this_property": ["Our DFT code, HSE06 single point with band energies (9 atoms, 112 k-points, bands at 7 k-points): 1.9 min on 16 vCPUs (AMD EPYC)."]}}